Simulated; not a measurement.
{"formula": "Hf2Pd9Al", "space_group": "P4/mmm", "property": "electric field gradients and quadrupole couplings", "method": {"name": "r²SCAN", "program": "our DFT code", "known_error": "In our tests on 74 crystals, 83 quadrupole couplings of various elements lay typically 10% from the measured ones, and within 25% four times in five, though small ones can be far off."}, "notes": ["The gradients are for atoms at rest. Vzz is the tensor's principal value of largest size. A coupling is the size of eQVzz/h, for the isotope's tabulated quadrupole moment Q (Stone, IAEA, INDC(NDS)-0833, 2021). A site's number counts its element's sites in the structure's order.", "Spin–orbit coupling is left out, which can move the gradients at and beside Hf. In our tests it moved some heavy elements' by next to nothing, and Bi's in Bi₂Se₃ by over half."], "caution": "Some of these results are doubtful; see the notes after them.", "values": {"sites": {"Hf": {"Vzz_1e21_V_per_m2": 0.31, "asymmetry": 0.0, "isotope": "177Hf", "quadrupole_coupling_size_MHz": 25.4, "highest_NQR_line_MHz": 5.43}, "Pd1": {"Vzz_1e21_V_per_m2": -7.03, "asymmetry": 0.0, "isotope": "105Pd", "quadrupole_coupling_size_MHz": 112, "highest_NQR_line_MHz": 33.7}, "Pd2": {"Vzz_1e21_V_per_m2": -8.26, "asymmetry": 0.04, "isotope": "105Pd", "quadrupole_coupling_size_MHz": 132, "highest_NQR_line_MHz": 39.5}, "Pd3": {"Vzz_1e21_V_per_m2": -10.0, "asymmetry": 0.0, "isotope": "105Pd", "quadrupole_coupling_size_MHz": 160, "highest_NQR_line_MHz": 47.9}, "Pd4": {"Vzz_1e21_V_per_m2": -9.05, "asymmetry": 0.05, "isotope": "105Pd", "quadrupole_coupling_size_MHz": 144, "highest_NQR_line_MHz": 43.3}, "Al": {"Vzz_1e21_V_per_m2": -0.03}}}, "structure": {"cell": {"a": 3.956, "c": 11.782}, "sites": [["Hf", "2g", 0, 0, 0.3269], ["Pd", "1c", 0.5, 0.5, 0], ["Pd", "2e", 0, 0.5, 0.5], ["Pd", "2h", 0.5, 0.5, 0.3309], ["Pd", "4i", 0, 0.5, 0.1618], ["Al", "1a", 0, 0, 0]], "relaxed_in": "r²SCAN", "starting_structure": "a guess, made by putting other elements into another crystal's structure, and relaxing or resizing it with learned potentials"}, "ground_state": {"method": "r²SCAN", "program": "our DFT code", "energy_above_hull_meV_per_atom": 1, "magnetic_order": "none"}, "notes_on_the_results": {"notes": ["At Al, a coarser mesh of k-points changes the gradient by 53%.", "By Löwdin's projections, Al's p orbital along the axis of Vzz holds 0.69 electrons, and the two across it 0.66 each on average. These counts move charge from anions to cations, so they compare only between sites with like neighbours, and to about 0.03 electron. In our tests an imbalance of under 0.2 electron followed the gradient poorly.", "The gradient at Pd1, Pd2, Pd3 and Pd4 is what is left of large parts that cancel. In our repeats of gradients over 0.3 × 10²¹ V/m² that passed our other checks, our DFT code's and VASP's sizes differed by over a quarter at 3 of 36 sites of Pd and 12 of 55 of Pt.", "At Hf, Pd1, Pd2, Pd3 and Pd4, a coarser mesh of k-points may change the gradient by up to a quarter, or by 0.04 × 10²¹ V/m² where it is small.", "At Al the asymmetry comes out as 0.00, with Vzz along c, and 27Al's coupling and highest NQR line as 0.116 and 0.035 MHz. Only Vzz is given as a value, and it shows only that the gradient is near zero, since in a metal so small a one may be mostly the k-mesh's noise."]}, "run_times": {"this_property": ["Our DFT code, r²SCAN single point with electric field gradients (12 atoms, 1,014 k-points): 9 s on 16 vCPUs (AMD EPYC).", "Our DFT code, r²SCAN single point with electric field gradients (12 atoms, 486 k-points): 27 s on 4 vCPUs (AMD EPYC).", "Our DFT code, r²SCAN single point (12 atoms, 486 k-points): 43 s on 4 vCPUs (AMD EPYC).", "Together these used 7.1 vCPU-minutes."]}}